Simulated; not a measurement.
{"formula": "V6MoGe", "space_group": "Cmmm", "property": "optical response and colour of a metal", "method": {"name": "r²SCAN", "program": "dft", "known_error": "In our tests on 21 metals, its reflectance near 633 nm missed the measured one by 4 percentage points in the median, but by 19 to 28 in copper, TiN and AuAl₂, and in an earlier test by 38 in VN."}, "notes": ["The spectrum is that of independent particles, without local fields or spin–orbit coupling. The free electrons' damping isn't calculated, but taken as 0.1 eV. The transitions between bands are smeared by 0.1 eV, and their lifetimes, which would smooth peaks and dips, are left out.", "A reflectance is a flat surface's at normal incidence, and the colour is that of its mirror reflection in daylight. They and ε are means over polarisations. The film is free-standing and has that mean ε, and the sunlight is AM1.5G. The sphere is far smaller than the wavelength, and a value for a range is a mean over photon energy. The dip is the lowest clear local minimum from 390 to 750 nm, and its place is only rough.", "The lowest plasmon is taken as the first energy at which ε₁ rises through zero with an ε₂ under 2, or under 5 if that zero is sharp. The strongest peak of energy loss can lie far higher. Over 8 eV ε₁ often grazes zero, so the plasmon can be many eV wide, and another zero could have counted. Its energy hasn't been tested against measurement."], "structure": {"cell": {"a": 6.005, "b": 8.522, "c": 4.234}, "sites": [["V", "4e", 0.25, 0.25, 0], ["V", "4h", 0.2357, 0, 0.5], ["V", "4j", 0, 0.2615, 0.5], ["Mo", "2a", 0, 0, 0], ["Ge", "2b", 0.5, 0, 0]], "relaxed_in": "r²SCAN", "starting_structure": "a calculated one from the Alexandria database"}, "values": {"unscreened_plasma_energy_of_free_electrons_eV": 3.81, "least_unscreened_plasma_energy_over_polarisations_eV": 2.84, "polarisation_of_plasmon_and_onset": "along a", "lowest_plasmon_eV": 20.76, "interband_onset_eV": null, "reflectance_percent": {"450 nm": 54, "550 nm": 53, "633 nm": 56, "650 nm": 56}, "permittivity_at_633_nm": {"ε1": 3.6, "ε2": 26}, "dip_in_reflectance": {"wavelength_nm": 550, "reflectance_percent": 53}, "interband_ε2": {"0.5 eV": 73, "0.75 eV": 66, "1 eV": 56, "1.25 eV": 47, "1.5 eV": 32, "2 eV": 26, "3 eV": 27, "5 eV": 11}, "colour_CIELAB": {"L*": 78, "a*": 1, "b*": 0, "C*": 1}, "sunlight_absorbed_by_an_opaque_piece_percent": 39, "daylight_through_a_10_nm_film_percent": 18, "width_of_hyperbolic_range_eV": 0.0, "absorption_of_a_small_sphere_in_water_um2_per_um3": {"400 to 700 nm": 9.3, "700 to 1350 nm": 3.9}, "mean_interband_ε2_from_800_to_2500_nm": 55}, "ground_state": {"method": "r²SCAN", "program": "dft", "energy_above_hull_meV_per_atom": 41, "magnetic_order": "none"}, "notes_on_the_results": {"notes": ["The free electrons' plasma energy is 3.81 eV (4.4 along a, 4.0 along b and 2.8 along c). The plasmon is given for light polarised along a, where the crystal conducts best. That polarisation's ε₁ first rises through zero at 0.60 eV, but with an ε₂ of 78 that is too damped to count as a plasmon. The lowest zero that is sharp, or has little loss, is the plasmon at 20.76 eV.", "For light polarised along a, the ε₂ of the transitions between bands is already over 1 at 0.3 eV, the lowest energy that is looked at, so no onset is given. A clear window, in which it stays under 1 just above the plasmon, is looked for only where the plasmon lies under 5 eV.", "At 633 nm, depending on the polarisation, it reflects 55% along a, 56% along b and 57% along c, a contrast of 2 points.", "The absorption of a small sphere of it in water has no strong, clear peak between 0.5 and 5 eV, but rises to 43 μm² per μm³ by 5 eV. The sphere's plasmon needs ε₁ near −3.5 and a small ε₂.", "From 0.39 eV to 1.24 eV, ε₁ is negative for one polarisation and positive for another, and that is the widest of several such stretches. But to count as hyperbolic it has to be larger in size than ε₂ in both, and no such range is 0.05 eV wide. Within that stretch it comes nearest at 0.58 eV, where ε is −1.0 + 78i along a, −20 + 77i along b and 19 + 79i along c."]}, "run_times": {"this_property": ["r²SCAN single point with independent-particle optics (8 atoms, 490 k-points, 245-point k-mesh for the optics, 124 bands, k·p interpolation between the k-points): 76 s on 4 vCPUs (AMD EPYC)."]}}